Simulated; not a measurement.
{"step": "Rh(Cp)* + O* → Rh(cyclo[CCHCHCHCH])* + OH*", "abbreviations": {"Cp": "cyclopentadienyl, C5H5"}, "face": "Rh(211)", "about": "Part of a network of reactions for the thermal atomic layer deposition of Rh on itself. The slab was cut from the crystal at rev-vdW-DF2's lattice (a = 3.811 Å), and is 8.4 Å thick, with its lowest 50% of atoms held. It has (111) terraces three atoms wide, between (100) steps. In rev-vdW-DF2's tests of this slab with Cl, CO and an adatom, a finer k-mesh than the energies' moved an energy of adsorption by up to 0.02 eV (1.3%), a wider cell (where the site was the same) by 0.006 eV (0.4%), and more held layers by 0.03 eV (1.7%), where the percentages are of those energies' mean size. The clean slab has no moment in rev-vdW-DF2, but r²SCAN+rVV10 has a magnetic state that is 2 meV an atom lower, which isn't used.", "method": "Plane-wave PAW DFT in our DFT code. rev-vdW-DF2 made the structures and vibrations, from starts that learned potentials proposed, and r²SCAN+rVV10, optB88-vdW and RPBE are single points on those structures. optB88-vdW is close kin to rev-vdW-DF2, so their agreement shows little, and RPBE has no dispersion, so it binds large fragments too weakly. A star marks what is adsorbed. Each fragment is alone in its cell on a clean face, where a film that grows is crowded and rough. Energies are electronic, with no zero-point energy unless they say so. The slab is Rh72, with its lowest 36 atoms held, in a cell of 1.07 nm² by 25 Å, with a dipole correction. Its k-mesh is 2×2 shifted for structures and 3×3 for energies, which are extrapolated from a Gaussian smearing of 0.2 eV. Each energy had a search for lower electronic states. rev-vdW-DF2's also tested for a magnet, and the other methods have spin only where it found one. Wavenumbers are with the slab held still, so by the reduced mass the stretch of a bond to one of its atoms is too low, by up to about half where that atom is much the lighter. Reactants and products are each at their lowest found, and apart, from runs that aren't among those timed here. Atoms count as bonded within 1.22 times the sum of their covalent radii plus 0.1 Å, and hollows of different stacking aren't told apart.", "search": "The learned potential PET-MAD began 18 scans and 40 guesses with the bonds half made, and refined the lowest, which it also tried at 24 other places. Another learned potential climbed from 32 copies of the lowest tops. DFT tried 1 of the lowest paths, and a lower one may exist. Moves between sites and conformers are taken to be faster than the step. One calculator jumped between all these structures, which is the likely cause of any warning on its trajectory's energy.", "known_errors": ["Against 15 barriers of small molecules on Ru, Rh, Ir and NiAl, derived from measurements (three are those of functionals that match molecular beams, one of them RPBE), the mean absolute error was 0.41 eV (46% of the mean size) in rev-vdW-DF2, 0.50 (55%) in r²SCAN+rVV10, 0.35 (39%) in optB88-vdW and 0.16 (18%) in RPBE. On average rev-vdW-DF2 put the 7 from the gas 0.56 eV (77%) too low, the 5 splittings on the surface 0.29 eV (31%) too low and the 3 recombinations 0.28 eV (22%) too high. In rev-vdW-DF2, 29 differences between them of over 0.2 eV (0.87 on average) were 58% off, and 86% had the right sign. So rev-vdW-DF2 missed our pass mark (0.2 eV and 25%, with differences under 50% off and 85% right in sign). RPBE met it. Trends between faces are barely tested. No measured case had a halogen, a precursor or a large ligand, or was on Mo or a silicide.", "In all 26 whole reactions that were checked against tabulated enthalpies (of metal halides, carbonyls and RuO₄), all four methods put the way from the gaseous precursor to the film too far uphill, by a mean 1.6 to 1.9 eV a molecule (47% to 57% of the mean size). Their spread doesn't show this error, and how it's shared among the steps is unknown.", "A random 162 steps were searched again on PET-MAD alone, about three times as hard and from another seed. In rev-vdW-DF2 its top was over 0.1 eV lower (about 14% of a typical barrier) in 24, and that much higher in 11. Only 10 of the lower ones were converged saddles that lead to the products, and those were at most 0.5 eV lower.", "As a test of the program alone, VASP made r²SCAN+rVV10 single points on the same structures for 1099 steps of smaller fragments without spin. Its barriers differed from our DFT code's by a mean 0.004 eV (0.6% of their mean size), and by at most 0.03."], "outcome": "The top is a saddle that was converged on DFT's forces, with a negative curvature along its mode. DFT relaxations from its two sides gave the structures before and after it. Those could stop at 0.05 eV/Å, so either may be a shelf and no true minimum.", "top_above_the_reactants_eV": {"rev-vdW-DF2": 1.23, "r²SCAN+rVV10": 1.24, "optB88-vdW": 1.26, "RPBE": 1.27, "range": "0.04 eV, 3% of their mean size (0.03 eV without RPBE)"}, "reaction_energy_eV": {"rev-vdW-DF2": 0.05, "r²SCAN+rVV10": -0.03, "optB88-vdW": 0.11, "RPBE": 0.22, "range": "0.25 eV, 244% of their mean size (0.14 eV without RPBE)", "signs": "too near zero to tell"}, "rates": {"about": "By transition-state theory, at kT/h over the highest in free energy of the top and the two sides, with no tunnelling, diffusion or count of equivalent paths. Where two fragments meet, a constant is per site, and is to be multiplied by both coverages. The adsorbate's atoms vibrate harmonically on a rigid slab, with imaginary modes and those under 50 cm⁻¹ raised to that, which understates the entropy of what is loosely bound.", "°C": [200, 300, 400], "forward": {"rev-vdW-DF2_zero_point_change_to_the_top_eV": -0.12, "rev-vdW-DF2_prefactor_over_the_top_at_300_°C_per_s": "6.4e+12", "log10_rate_constant_per_s": {"rev-vdW-DF2": [1.0, 3.1, 4.6], "r²SCAN+rVV10": [0.9, 3.0, 4.5], "optB88-vdW": [0.7, 2.8, 4.3], "RPBE": [0.6, 2.7, 4.3], "range": [0.4, 0.4, 0.3], "range_without_RPBE": [0.3, 0.3, 0.3]}}, "backward": {"rev-vdW-DF2_zero_point_change_to_the_top_eV": -0.1, "rev-vdW-DF2_prefactor_over_the_top_at_300_°C_per_s": "4.7e+12", "log10_rate_constant_per_s": {"rev-vdW-DF2": [1.2, 3.2, 4.6], "r²SCAN+rVV10": [0.2, 2.4, 3.9], "optB88-vdW": [1.4, 3.4, 4.8], "RPBE": [2.5, 4.3, 5.5], "range": [2.3, 1.9, 1.6], "range_without_RPBE": [1.2, 1.0, 0.9]}}}, "in_rev-vdW-DF2": {"apart": {"Rh(Cp)*": "Rh to 5 Rh; C to 1 Rh (×4)", "O*": "O to 2 Rh", "Rh(cyclo[CCHCHCHCH])*": "Rh to 5 Rh; C to 1 Rh (×5)", "OH*": "O to 2 Rh"}, "along_the_path": {"before": {"eV_against_the_top_on_the_structures_mesh": -0.97, "parting_C6–H7_Å": 1.09, "forming_H7–O12_Å": 2.25, "bonded": "Rh to 5 Rh; O to 2 Rh"}, "top": {"eV_against_the_top_on_the_structures_mesh": 0.0, "parting_C6–H7_Å": 1.38, "forming_H7–O12_Å": 1.21, "bonded": "Rh to 5 Rh; C to 1 Rh; O to 2 Rh"}, "after": {"eV_against_the_top_on_the_structures_mesh": -0.48, "parting_C6–H7_Å": 2.41, "forming_H7–O12_Å": 0.98, "bonded": "Rh to 5 Rh; C to 1 Rh; O to 2 Rh"}}, "at_the_top": {"bonds_to_the_slab_Å": {"Rh1–Rh(s)": [2.6, 2.6, 2.61, 2.61, 2.78], "C6–Rh(s)": [2.31], "O12–Rh(s)": [2.0, 2.0]}, "own_bonds_Å": {"Rh1–C2": 2.24, "Rh1–C4": 2.19, "C2–C4": 1.43, "Rh1–C6": 2.2, "C4–C6": 1.46, "C6–H7": 1.38, "Rh1–C8": 2.19, "C6–C8": 1.46, "Rh1–C10": 2.24, "C2–C10": 1.43, "C8–C10": 1.43, "H7–O12": 1.21}, "bader_charge_e": -0.5, "bader_charges_e": {"Rh1": 0.24, "C2": -0.08, "C4": -0.08, "C6": -0.28, "C8": -0.08, "C10": -0.08, "O12": -0.85}, "work_function_eV": {"clean": 5.15, "with_it": 4.66}, "d_band_centre_of_the_bonded_atoms_when_clean_eV": -1.71, "largest_move_of_a_slab_atom_Å": 0.15, "wavenumbers_cm-1": "1310i 72 116 122 137 156 161 293 312 329 331 433 513 545 611 795 795 799 817 862 887 974 1007 1034 1080 1093 1149 1221 1255 1313 1369 1376 3099 3100 3136 3149", "structure_Å": "Rh1 0.00 0.00 0.83; C2 0.64 -0.34 2.94; H3 0.67 -1.32 3.43; C4 1.70 0.25 2.19; H5 2.68 -0.19 2.01; C6 1.28 1.56 1.70; H7 2.15 2.63 1.70; C8 -0.09 1.72 2.19; H9 -0.72 2.59 2.01; C10 -0.47 0.56 2.95; H11 -1.43 0.40 3.43; O12 2.91 3.56 1.53; Rh(s) -0.94 1.02 -1.37; Rh(s) 1.19 -0.71 -1.37; Rh(s) 1.52 1.86 -0.57; Rh(s) -0.26 -2.46 0.02; Rh(s) -2.36 -0.75 0.02; Rh(s) 1.87 4.45 0.06; Rh(s) 3.98 2.73 0.06"}}, "doubts": ["Some of these results are doubtful; see the notes after them."], "notes_on_the_results": {"doubts": ["Rh(Cp)* has a ring that lies on the slab, and holds its Rh by only one carbon, so it's well on the way to splitting.", "Rh(cyclo[CCHCHCHCH])* has a ring that lies on the slab, and holds its Rh by only one carbon, so it's well on the way to splitting."]}, "run_times": ["a search for a fragment's poses with the learned potential PET-MAD (83 atoms): 584 s on 16 vCPUs (AMD EPYC).", "a search for a step's saddles with the learned potential PET-MAD (84 atoms): 1,162 s on 16 vCPUs (Intel Xeon).", "rev-vdW-DF2 search for a saddle and its ends in our DFT code, with the learned potential PET-MAD choosing the steps (84 atoms): 957 s on 16 vCPUs (Intel Xeon).", "rev-vdW-DF2 relaxation of a slab in our DFT code (72 atoms): 34 s on 16 vCPUs (AMD EPYC).", "rev-vdW-DF2 single point on a slab in our DFT code, with a search for lower electronic states, 3 runs (72 to 84 atoms): 25 to 1,085 s each on 16 vCPUs (AMD EPYC, Intel Xeon).", "r²SCAN+rVV10 single point on a slab in our DFT code, with a search for lower electronic states, 2 runs (72 to 84 atoms): 122 to 289 s each on 16 vCPUs (AMD EPYC, Intel Xeon).", "optB88-vdW single point on a slab in our DFT code, with a search for lower electronic states, 2 runs (72 to 84 atoms): 38 to 119 s each on 16 vCPUs (AMD EPYC, Intel Xeon).", "RPBE single point on a slab in our DFT code, with a search for lower electronic states, 2 runs (72 to 84 atoms): 29 to 61 s each on 16 vCPUs (AMD EPYC, Intel Xeon).", "searches for saddles and their ends with a learned potential, and not DFT (84 atoms): 25 s on one shared H100.", "rev-vdW-DF2 force constants of an adsorbate by finite differences in our DFT code, 2 runs (84 atoms): 715 to 907 s each on 16 vCPUs (AMD EPYC, Intel Xeon)."]}